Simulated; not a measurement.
{"material": "amorphous SiO₂/largely crystalline HfO₂ with an oxide layer of 50% Eu and 50% La", "family": "dipole layers between amorphous silica and largely crystalline hafnia", "design": {"dopant": "La", "codopant": "Eu", "share": 50}, "added_cations_1e14_per_cm2": {"Eu": 3.63, "La": 3.63}, "method": "Learned potentials made this structure. NEP89 quenched the two films, and PET-MAD relaxed them, and then, with every mass set to 25 u, melted the middle of the stack at 5000 K, held it at 3200 K for 4.5 ps, cooled it to 1400 K in 9 ps and then to 100 K, and relaxed it. r²SCAN in VASP at 420 eV (PAW, Γ point, dipole correction) then relaxed it for up to 12 steps, towards 0.12 eV/Å. Atoms tagged 0 stayed where the potentials put them, and those tagged 2 moved as one body. A threshold shift is the vacuum step of a blank, which is the same stack with a layer of HfO₂, less this stack's. The learned potential is poor for open 4f shells, so it melted Y in place of Eu, and only the DFT relaxation tells the two apart. There Eu is trivalent, with its 4f electrons held in the core, so their levels are left out of the gap. Our DFT code has no PAW file of Eu, Gd or Yb with 4f in the core, so VASP calculated these cells. The undoped ones are our DFT code's.", "check_against_measurements": "This method missed its check: for six elements, differences between mean shifts were 0.32 V off, where 0.25 was allowed and predicting no change gives 0.44. That supports a large change's direction, and not its size. The other quantities are unchecked. No measured shift was compared for Eu.", "limits": "There is no silicon channel, gate metal or fixed charge, and the layer was put at the interface by hand. The potentials have no explicit long-range electrostatics. PET-MAD's energies favour large dipoles more than r²SCAN's do, so it probably exaggerates differences between layers. The slab's free faces can set its gap. The melt's height is fixed by an assumed volume for each oxide, which the added thickness mostly repeats.", "note": "This is one small glass. Its step scatters from glass to glass by 0.6 to 1.2 V, depending on the layer, so only the mean of many is a prediction. A state's shares are of its weight inside VASP's PAW spheres, and another division would give other shares.", "zero_of_the_shifts": "The blank only adds HfO₂ to HfO₂, which should shift nothing, yet its vacuum step lies 0.26 ± 0.05 V from that of the stack with no layer, for an unknown cause. So the zero of these shifts is unsure by about that much, and those from the blank were mostly more negative than the measured ones.", "threshold_shift_of_all_cells_V": {"mean": -0.536, "standard_error": 0.068, "cells": 127, "mean_from_the_stack_with_no_layer": -0.275}, "r2SCAN": {"vacuum_step_hafnia_less_silica_eV": 1.064, "slab_gap_eV": 0.395, "highest_filled_state_shares": {"O": 0.95, "Si": 0.0, "Hf": 0.04, "Eu": 0.01, "La": 0.0}, "lowest_empty_state_shares": {"O": 0.47, "Si": 0.53, "Hf": 0.0, "Eu": 0.0, "La": 0.0}, "threshold_shift_V": -2.557, "largest_force_left_eV_per_angstrom": 0.312, "dopants": {"Eu": {"effective_coordination_number": 5.76, "oxygen_bond_angstrom": 2.315, "share_of_its_oxygens_on_Si": 0.5, "share_of_its_oxygens_on_Hf": 0.5}, "La": {"effective_coordination_number": 5.44, "oxygen_bond_angstrom": 2.412, "share_of_its_oxygens_on_Si": 0.42, "share_of_its_oxygens_on_Hf": 0.53}}, "Si_O_Si_bridges": 42, "oxygens_on_one_Si": 12, "O_O_bonds": 0}, "HSE06_on_that_structure": {"slab_gap_eV": 1.586}, "structure_from_the_learned_potentials": {"cell_angstrom": [10.5, 10.5, 29.0], "elements": "O Si Si O O Si Si O O Si O O Si O O O O O Si O O O O O O O O O Si O O Si O O O Si Si O O O Si O O O Si O O Si O O Si Si Si O Si O O O O Si O O Si Si Si O Si Si O O O O Hf Hf O Hf Hf O O O Hf Hf O O O O O O O O O O Hf O O O Hf Hf Hf O O O O O O Hf O Hf O O O O O O O O O Hf Hf Hf O O O Hf O O O Hf O O Hf Hf Hf O O Hf O O Hf O O Hf O Hf O Eu O O O Eu O O O O Eu O O O La O La La La Eu", "tags": "10001011111010010011000010101010111011110000100001011100011010100010011012111211221212221212222112122111222112121122222121111112121121222211112211111111111111111111", "positions_angstrom": [[10.042, 10.472, 9.974], [2.773, 7.508, 6.009], [5.548, 6.995, 6.813], [3.584, 1.217, 7.754], [2.79, 1.111, 10.358], [3.217, 6.475, 8.519], [10.451, 4.907, 10.491], [3.205, 3.388, 12.66], [4.864, 10.098, 9.756], [5.171, 9.489, 11.282], [8.027, 1.924, 9.74], [2.497, 7.604, 7.608], [3.023, 4.439, 11.471], [8.548, 8.969, 5.851], [0.393, 4.509, 6.588], [0.397, 0.598, 12.518], [6.854, 7.806, 7.325], [10.115, 5.268, 8.951], [4.012, 0.987, 9.362], [3.802, 8.669, 11.806], [9.142, 8.653, 8.421], [6.147, 5.694, 6.052], [2.276, 0.732, 5.622], [8.913, 0.657, 7.388], [1.487, 4.513, 10.86], [10.33, 0.14, 5.244], [3.97, 2.707, 15.668], [8.212, 4.478, 7.295], [9.725, 10.387, 11.661], [4.796, 1.503, 5.472], [7.82, 5.053, 13.567], [2.027, 4.667, 6.541], [2.984, 6.864, 10.042], [7.337, 2.787, 12.233], [5.184, 2.11, 9.687], [0.05, 9.358, 8.842], [5.372, 3.688, 9.495], [1.557, 7.6, 12.208], [5.207, 0.174, 12.414], [9.709, 8.725, 11.937], [6.69, 4.342, 6.752], [7.545, 0.778, 5.128], [4.416, 7.71, 5.857], [2.776, 3.269, 6.132], [7.9, 3.205, 10.823], [5.593, 3.934, 7.894], [2.401, 5.958, 5.574], [9.656, 5.201, 7.403], [9.346, 6.672, 6.792], [6.036, 3.061, 14.289], [8.824, 0.057, 5.856], [5.532, 2.674, 16.265], [0.247, 7.717, 11.263], [0.743, 8.225, 9.79], [1.202, 10.078, 5.949], [2.55, 5.073, 8.03], [4.798, 6.534, 8.173], [10.035, 6.263, 11.276], [4.101, 4.375, 10.224], [6.364, 1.635, 5.885], [6.797, 4.183, 10.141], [6.475, 1.238, 7.467], [7.537, 3.505, 13.76], [3.366, 1.736, 6.239], [7.773, 1.135, 8.45], [0.888, 9.844, 7.54], [3.028, 7.288, 11.595], [8.456, 7.984, 7.117], [6.737, 3.186, 5.64], [3.443, 5.852, 12.278], [6.337, 8.41, 11.335], [1.851, 8.677, 5.356], [4.565, 3.186, 19.734], [4.618, 2.222, 23.446], [7.926, 9.627, 18.056], [8.137, 3.288, 19.694], [1.212, 8.616, 19.689], [2.867, 1.073, 23.87], [9.877, 4.701, 20.186], [8.566, 2.436, 14.422], [2.865, 10.139, 22.343], [6.37, 10.137, 22.341], [3.271, 6.004, 16.118], [4.617, 3.474, 21.865], [5.234, 6.64, 14.293], [6.37, 8.765, 23.811], [9.868, 8.764, 23.823], [8.128, 8.726, 21.86], [1.186, 9.736, 17.998], [2.865, 6.326, 23.872], [6.397, 9.855, 20.209], [4.618, 0.75, 22.056], [9.865, 4.884, 22.347], [8.117, 6.002, 22.052], [6.368, 1.072, 23.869], [6.291, 2.039, 20.046], [8.081, 8.547, 19.849], [4.617, 7.472, 23.443], [2.856, 5.898, 18.52], [1.109, 8.726, 21.86], [8.12, 3.476, 21.863], [9.887, 9.845, 20.182], [3.367, 8.966, 15.85], [2.773, 2.2, 19.347], [1.116, 0.753, 22.054], [2.864, 4.885, 22.35], [4.616, 5.999, 22.057], [1.144, 3.308, 19.768], [6.403, 4.579, 20.101], [6.369, 3.514, 23.818], [1.125, 4.628, 18.206], [8.119, 0.753, 22.051], [2.862, 7.328, 19.964], [6.637, 7.188, 16.714], [1.116, 3.475, 21.867], [2.863, 8.765, 23.811], [6.367, 6.324, 23.87], [8.119, 2.22, 23.445], [6.367, 4.886, 22.347], [6.277, 5.664, 18.201], [4.618, 8.724, 21.86], [4.485, 7.192, 18.095], [2.87, 9.797, 20.232], [8.133, 8.549, 16.335], [8.2, 4.868, 18.226], [8.028, 1.902, 18.202], [6.298, 1.197, 16.097], [8.119, 7.472, 23.443], [4.488, 4.692, 18.423], [9.863, 3.512, 23.821], [9.988, 5.878, 18.35], [4.623, 7.5, 16.031], [1.114, 7.473, 23.444], [2.806, 4.641, 20.261], [9.864, 6.32, 23.872], [9.868, 10.134, 22.345], [9.867, 1.069, 23.872], [1.115, 6.001, 22.056], [4.563, 8.631, 19.67], [1.956, 0.592, 14.795], [4.754, 9.959, 18.19], [6.366, 0.729, 18.469], [2.867, 3.515, 23.822], [1.116, 2.219, 23.449], [9.487, 7.116, 16.633], [10.412, 1.244, 14.938], [5.033, 2.209, 17.888], [9.411, 3.744, 10.906], [8.291, 0.299, 12.195], [9.864, 0.638, 18.244], [9.682, 9.883, 15.862], [0.625, 1.782, 16.917], [6.033, 4.234, 16.498], [9.733, 7.378, 19.616], [6.884, 0.686, 13.825], [9.996, 2.193, 19.799], [7.228, 9.032, 14.608], [1.248, 7.157, 18.04], [2.891, 0.935, 17.051], [6.589, 7.285, 19.543], [7.132, 7.21, 13.095], [2.794, 0.943, 12.711], [1.157, 8.382, 16.038], [4.262, 4.607, 14.568]]}, "structure_after_r2SCAN": {"cell_angstrom": [10.5, 10.5, 29.0], "elements": "O Si Si O O Si Si O O Si O O Si O O O O O Si O O O O O O O O O Si O O Si O O O Si Si O O O Si O O O Si O O Si O O Si Si Si O Si O O O O Si O O Si Si Si O Si Si O O O O Hf Hf O Hf Hf O O O Hf Hf O O O O O O O O O O Hf O O O Hf Hf Hf O O O O O O Hf O Hf O O O O O O O O O Hf Hf Hf O O O Hf O O O Hf O O Hf Hf Hf O O Hf O O Hf O O Hf O Hf O Eu O O O Eu O O O O Eu O O O La O La La La Eu", "tags": "10001011111010010011000010101010111011110000100001011100011010100010011012111211221212221212222112122111222112121122222121111112121121222211112211111111111111111111", "positions_angstrom": [[10.114, 10.527, 9.894], [2.773, 7.508, 6.009], [5.548, 6.995, 6.813], [3.584, 1.217, 7.754], [2.87, 0.992, 10.346], [3.217, 6.475, 8.519], [10.462, 4.942, 10.493], [3.174, 3.356, 12.574], [4.978, 10.078, 9.564], [5.341, 9.462, 11.079], [8.07, 1.982, 9.681], [2.497, 7.604, 7.608], [3.007, 4.415, 11.404], [8.548, 8.969, 5.851], [0.393, 4.509, 6.588], [0.6, 0.693, 12.359], [6.854, 7.806, 7.325], [10.115, 5.268, 8.951], [4.067, 0.954, 9.328], [4.031, 8.584, 11.653], [9.142, 8.653, 8.421], [6.147, 5.694, 6.052], [2.276, 0.732, 5.622], [8.913, 0.657, 7.388], [1.489, 4.504, 10.791], [10.33, 0.14, 5.244], [4.062, 2.745, 15.417], [8.212, 4.478, 7.295], [9.892, 10.492, 11.576], [4.796, 1.503, 5.472], [7.881, 5.091, 13.272], [2.027, 4.667, 6.541], [2.96, 6.827, 10.032], [7.283, 2.782, 12.135], [5.218, 2.104, 9.67], [0.05, 9.358, 8.842], [5.391, 3.684, 9.49], [1.688, 7.714, 12.179], [5.346, 0.158, 12.186], [9.846, 8.83, 11.917], [6.69, 4.342, 6.752], [7.545, 0.778, 5.128], [4.416, 7.71, 5.857], [2.776, 3.269, 6.132], [7.916, 3.239, 10.777], [5.593, 3.934, 7.894], [2.401, 5.958, 5.574], [9.656, 5.201, 7.403], [9.346, 6.672, 6.792], [6.083, 3.138, 14.15], [8.824, 0.057, 5.856], [5.666, 2.792, 15.957], [0.35, 7.777, 11.262], [0.774, 8.225, 9.754], [1.202, 10.078, 5.949], [2.55, 5.073, 8.03], [4.798, 6.534, 8.173], [10.137, 6.32, 11.293], [4.11, 4.376, 10.184], [6.364, 1.635, 5.885], [6.823, 4.225, 10.082], [6.475, 1.238, 7.467], [7.571, 3.581, 13.615], [3.366, 1.736, 6.239], [7.773, 1.135, 8.45], [0.888, 9.844, 7.54], [3.131, 7.286, 11.564], [8.456, 7.984, 7.117], [6.737, 3.186, 5.64], [3.426, 5.819, 12.236], [6.562, 8.454, 11.037], [1.851, 8.677, 5.356], [4.74, 3.366, 19.398], [4.805, 2.388, 23.063], [8.084, 9.772, 17.716], [8.316, 3.468, 19.339], [1.412, 8.77, 19.346], [3.054, 1.239, 23.488], [10.082, 4.897, 19.796], [8.639, 2.581, 14.263], [3.052, 10.305, 21.96], [6.557, 10.304, 21.958], [3.38, 6.231, 15.842], [4.804, 3.64, 21.482], [5.38, 6.744, 13.985], [6.557, 8.931, 23.428], [10.055, 8.93, 23.44], [8.315, 8.892, 21.477], [1.404, 9.889, 17.656], [3.052, 6.492, 23.489], [6.582, 10.031, 19.85], [4.805, 0.916, 21.673], [10.052, 5.05, 21.964], [8.304, 6.168, 21.669], [6.555, 1.239, 23.486], [6.476, 2.229, 19.708], [8.243, 8.701, 19.499], [4.804, 7.638, 23.06], [3.031, 6.078, 18.174], [1.296, 8.892, 21.477], [8.307, 3.642, 21.48], [10.081, 9.977, 19.831], [3.655, 9.099, 15.395], [2.948, 2.388, 19.032], [1.303, 0.919, 21.671], [3.051, 5.051, 21.967], [4.803, 6.166, 21.674], [1.314, 3.506, 19.398], [6.594, 4.758, 19.737], [6.556, 3.68, 23.435], [1.318, 4.808, 17.818], [8.306, 0.919, 21.668], [3.066, 7.505, 19.614], [6.854, 7.322, 16.392], [1.303, 3.641, 21.484], [3.05, 8.931, 23.428], [6.554, 6.49, 23.487], [8.306, 2.386, 23.062], [6.554, 5.052, 21.964], [6.458, 5.821, 17.89], [4.805, 8.891, 21.477], [4.676, 7.357, 17.749], [3.057, 9.966, 19.84], [8.347, 8.666, 16.042], [8.379, 5.045, 17.859], [8.179, 2.092, 17.856], [6.434, 1.294, 15.87], [8.306, 7.638, 23.06], [4.665, 4.879, 18.11], [10.05, 3.678, 23.438], [10.179, 6.036, 17.965], [4.847, 7.649, 15.725], [1.301, 7.639, 23.061], [2.959, 4.822, 19.889], [10.051, 6.486, 23.489], [10.054, 10.3, 21.962], [10.054, 1.235, 23.489], [1.302, 6.167, 21.673], [4.756, 8.784, 19.323], [2.034, 0.471, 14.667], [4.959, 10.104, 17.844], [6.546, 0.899, 18.158], [3.054, 3.681, 23.439], [1.303, 2.385, 23.066], [9.712, 7.259, 16.225], [10.56, 1.463, 14.71], [5.195, 2.372, 17.595], [9.412, 3.797, 10.915], [8.469, 0.471, 12.024], [10.022, 0.788, 17.943], [9.815, 10.071, 15.571], [0.857, 2.018, 16.67], [6.139, 4.38, 16.2], [9.848, 7.547, 19.177], [7.005, 0.733, 13.658], [10.156, 2.404, 19.469], [7.405, 9.09, 14.333], [1.421, 7.332, 17.737], [3.095, 1.05, 16.911], [6.742, 7.463, 19.196], [7.309, 7.274, 12.878], [3.012, 0.93, 12.716], [1.392, 8.596, 15.699], [4.279, 4.748, 14.395]]}, "run_times": ["melt and quench of 2 cells with the learned potential PET-MAD, 64 runs (164 atoms): 2,066 to 4,894 s each on 4 vCPUs (AMD EPYC, Intel Xeon).", "r²SCAN relaxation in VASP, 127 runs (164 atoms): 2,316 to 6,812 s each on 16 vCPUs (AMD EPYC, Intel Xeon).", "HSE06 single point in VASP, 4 runs (164 atoms): 1,960 to 2,099 s each on 16 vCPUs (AMD EPYC)."]}